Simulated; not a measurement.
{"formula": "Zn2WO4", "space_group": "C2/c", "property": "point defect", "of": {"defect": "interstitial H"}, "method": {"name": "DD-RSH-CAM supercell at one k-point, with the atoms held where r²SCAN left them after a search in PBEsol, and corrected for its size", "program": "VASP 6.6.1, with our DFT code for the band gap and the permittivities, and pydefect 0.10.1 for the correction", "known_error": "Hydrogen's levels were 0.13 eV from measured ones on average in eight semiconductors."}, "notes": ["Charges from +1 to −1 were calculated, in a supercell of 70 atoms whose images lie 10.2 Å apart. There, at one mean-value k-point, away from Γ, VASP relaxed 13 defect structures with PBEsol, and then, with r²SCAN, the best at each charge that the defect held. A relaxation stops, often at its first step in the second functional, once it is predicted to gain under 4 meV more in the first or 8 meV in the second, and that gain is counted. One that runs out of steps may have up to 50 meV left. The size correction (after Kumagai and Oba) uses a static permittivity of 13 to 31 by axis.", "Only its likeliest places were calculated, so a lower one may have been missed. Only the nearest neighbours are listed, so longer bonds may be left out.", "The remaining notes are on the crystal's structure and ground state.", "The gap in r²SCAN is typically 20 to 30% too narrow, by our tests."], "caution": "Some of these results are doubtful; see the notes after them.", "structure": {"cell": {"a": 7.924, "b": 10.906, "c": 4.787, "beta": 115.23}, "sites": [["Zn", "8f", 0.1433, 0.1192, 0.4662], ["W", "4e", 0, 0.6029, 0.25], ["O", "8f", 0.1522, 0.4502, 0.1577], ["O", "8f", 0.1512, 0.2948, 0.676]], "relaxed_in": "r²SCAN", "starting_structure": "a calculated one from the Open Quantum Materials Database"}, "values": {"host_band_gap_eV": 2.12, "stable_charges": [1, 0, -1], "transition_levels": [{"charges": "+1/0", "above_valence_band_eV": 1.32, "below_conduction_band_eV": 0.79}, {"charges": "0/-1", "above_valence_band_eV": 1.94, "below_conduction_band_eV": 0.17}]}, "ground_state": {"method": "r²SCAN", "program": "our DFT code", "energy_above_hull_meV_per_atom": 92, "magnetic_order": "none"}, "notes_on_the_results": {"notes": ["VASP then ran DD-RSH-CAM on four of the defect's structures and on the perfect cell, with the atoms held. Those are the states that were stable in r²SCAN or might become so, and the hybrid hasn't tested any other charge. The valence-band top is the perfect cell's highest level, moved by r²SCAN's step from its k-point to the true top, and the gap of 2.1 eV is DD-RSH-CAM's by our DFT code. These values leave out spin–orbit coupling, which narrows the ground state's gap by 0.05 eV. DD-RSH-CAM's share of exact exchange falls from 100% at short range to 16% at long range, which is the inverse of the crystal's electronic permittivity, and is half way between at 0.4 Å. Where a band edge is made of d levels whose shell isn't full, DD-RSH-CAM's gap can be far too wide: by 1 to 3 eV in the monoxides from MnO to NiO (Liu et al., 2020, J. Phys.: Condens. Matter 32, 015502). In our tests it is 0.7 eV too wide in TiO₂, whose shell is empty, and in LiCoO₂, whose cobalt has no moment, it is 6.5 eV where HSE06 gives 4.2.", "As the Fermi level rises through the gap, the defect's charge goes from +1 to 0, then −1. (+1/0) lies 1.32 eV above the valence-band top and 0.79 eV below the conduction-band bottom. (0/−1) lies 1.94 eV above the valence-band top and 0.17 eV below the conduction-band bottom.", "Counting from the valence-band top, the study from r²SCAN's energies, in HSE06's gap of 1.9 eV, has (+1/−1) at 1.27 eV. That puts (+1/−1) 0.60 eV below HSE06's conduction-band bottom.", "At a charge of +1, it has 2 Zn at 1.62 Å. At a charge of 0, with one unpaired electron and 84% of the atoms' spin on one W, it has 2 Zn at 1.62 Å. At a charge of −1, it has 2 Zn at 1.65 Å.", "At a charge of 0, DD-RSH-CAM leaves a force of 0.9 eV/Å, net of any in the perfect cell, on an atom, so that state might gain up to some tenths of an eV by relaxing."]}, "run_times": {"this_property": ["Our DFT code, r²SCAN DFPT permittivity and Born charges with their ground state (14 atoms, 144 k-points, further k-points of its own for the field's response): 99 s on 16 vCPUs (AMD EPYC).", "Our DFT code, RPA@r²SCAN dielectric matrix at one q-point with its ground state (14 atoms, 4 k-points, 781 empty bands, 150 eV screening cutoff): 15 s on 16 vCPUs (Intel Xeon).", "Our DFT code, DD-RSH-CAM single point (14 atoms, 90 k-points): 2.1 min on 16 vCPUs (AMD EPYC).", "Our DFT code, DD-RSH-CAM's screened stand-in single point with band energies (14 atoms, 90 k-points, bands at 4 k-points): 2.4 min on 16 vCPUs (AMD EPYC).", "Our DFT code, r²SCAN single point (14 atoms, 60 k-points): 7 s on 4 vCPUs (AMD EPYC).", "Our DFT code, HSE06 single point with band energies (14 atoms, 90 k-points, bands at 4 k-points): 2.4 min on 16 vCPUs (AMD EPYC).", "Our DFT code, r²SCAN single point with band energies (14 atoms, 96 k-points, bands at 4 k-points): 11 s on 4 vCPUs (AMD EPYC).", "Our DFT code, r²SCAN DFPT Γ-point phonons, permittivity and Born charges with their ground state (14 atoms, 144 k-points, further k-points of its own for the field's response): 2.7 min on 16 vCPUs (AMD EPYC).", "pydefect, finite-size charge corrections, 23 runs: 2 to 3 s each on 4 vCPUs (AMD EPYC), summing to 51 s.", "Its runs, timed or not, include those on the perfect crystal, and the semilocal search for the defect's structures."]}}